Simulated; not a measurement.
{"formula": "CaPtCu", "space_group": "Imma", "property": "relaxed structure and formation energy", "method": {"name": "r²SCAN", "program": "our DFT code", "known_error": "On alloys and other crystals with few anions or none in our tests, it missed measured formation enthalpies by 0.05 eV per atom and volumes by 1.5% on average. Its competing phases and elements may have used one too. Put on one zero, their energies agreed within 0.13 meV per atom in nine of ten, but about one magnetic run in fifty ended in another state."}, "notes": ["A learned potential took the relaxation's first steps, and DFT finished it. No distortion of lower symmetry was looked for, except any that an order of spins or orbitals brings, so the crystal may be unstable against one.", "The values with spin–orbit coupling rest on a further run, with no atom moved. All the others leave it out. In our tests on six compounds, our DFT code and VASP differed by 0.01 eV per atom on average in the coupling's effect on the formation energy.", "The hull is built from a list of measured and predicted phases of these elements, in the same method. Most of those were relaxed by a learned potential and then loosely by DFT, which in a few left the potential's cell as it was.", "In our tests the cohesive energies of 22 transition metals missed by 0.4 eV per atom on average, and a compound carries its elements' errors in proportion.", "The states at the Fermi level are averaged over about 0.1 eV.", "The formation energy is relative to fcc Ca, fcc Pt and fcc Cu.", "Our list of phases has no other structure of this formula, so none was compared."], "structure": {"cell": {"a": 5.079, "b": 5.573, "c": 7.404}, "sites": [["Ca", "4e", 0, 0.25, 0.6244], ["Pt", "4a", 0, 0, 0], ["Cu", "4c", 0.25, 0.25, 0.25]], "relaxed_in": "r²SCAN", "before_relaxation": {"source": "a calculated one from the Alexandria database", "space_group": "Imma", "cell": {"a": 5.156, "b": 5.604, "c": 7.486}, "sites": [["Ca", "4e", 0, 0.25, 0.6248], ["Pt", "4a", 0, 0, 0], ["Cu", "4c", 0.25, 0.25, 0.25]]}}, "values": {"formation_energy_eV_per_atom": -0.696, "energy_above_hull_meV_per_atom": 0, "cohesive_energy_eV_per_atom": 4.58, "band_gap_eV": 0.0, "states_at_fermi_level_per_eV_per_atom": 0.26, "unenhanced_sommerfeld_coefficient_mJ_per_K2_per_mol_of_atoms": 0.62, "density_g_per_cm3": 9.47, "volume_Å3_per_atom": 17.46, "magnetic_order": "none", "formation_energy_with_spin_orbit_eV_per_atom": -0.678, "band_gap_with_spin_orbit_eV": 0.0, "states_at_fermi_level_with_spin_orbit_per_eV_per_atom": 0.26, "dimensions_of_bonding": 3, "is_polar": false, "nearest_neighbours_Å": {"Cu–Cu": 2.54, "Pt–Cu": 2.64, "Ca–Pt": 3.04}, "neighbours": {"Ca": "6 Pt (4 at 3.04 and 2 at 3.11 Å), 6 Cu (2 at 3.05 and 4 at 3.20 Å) and 4 Ca (2 at 3.15 and 2 at 3.34 Å)", "Pt": "4 Cu at 2.64 Å, 2 Pt at 2.79 Å and 6 Ca (4 at 3.04 and 2 at 3.11 Å) [icosahedron]", "Cu": "2 Cu at 2.54 Å, 4 Pt at 2.64 Å and 6 Ca (2 at 3.05 and 4 at 3.20 Å) [icosahedron]"}, "lowest_mixture_of_other_formulas": [{"formula": "Ca2Pt2Cu", "space_group": "Immm", "share_of_atoms": 0.833, "formation_energy_eV_per_atom": -0.828, "structure_is_from": "Alexandria"}, {"formula": "Cu", "share_of_atoms": 0.167}], "energy_above_that_mixture_meV_per_atom": -6}, "notes_on_the_results": {"notes": ["The relaxed crystal is itself among the listed phases, one from Alexandria.", "No lower state came from starting with parallel spins.", "Its electrons could fill whole bands, but these overlap the next by at least 1.58 eV."]}, "run_times": {"relaxation_and_ground_state": ["The learned potential PET-MAD, first guess at the structure, which DFT may not use (6 atoms): 14 s on 4 vCPUs (AMD EPYC).", "Our DFT code, r²SCAN single point, 5 runs (6 atoms): from 9 s (96 k-points, spin-polarised) to 19 s (10×10×10 k-mesh) on 4 vCPUs (AMD EPYC), summing to 66 s.", "Our DFT code, r²SCAN relaxation (6 atoms, 384 k-points, 5 steps): 25 s on 4 vCPUs (AMD EPYC).", "Our DFT code, r²SCAN single point with band energies (6 atoms, 8×8×8 k-mesh, bands at 348 k-points): 13 s on 16 vCPUs (AMD EPYC).", "Our DFT code, r²SCAN single point with density of states (6 atoms, 192 k-points, 1,536-point k-mesh for the density of states): 18 s on 4 vCPUs (AMD EPYC).", "Our DFT code, r²SCAN+SOC single point with density of states (6 atoms, 192 k-points, 1,536-point k-mesh for the density of states): 24 s on 16 vCPUs (AMD EPYC).", "Together these used 18 vCPU-minutes."]}}